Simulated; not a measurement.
{"formula": "Sr4InSi3", "space_group": "Pmm2", "property": "relaxed structure and formation energy", "method": {"name": "r²SCAN", "program": "dft", "known_error": "On alloys and other crystals with few anions or none in our tests, it missed measured formation enthalpies by 0.05 eV per atom and volumes by 1.5% on average. Its competing phases and elements may have used any of our builds. Put on one zero, their energies agreed within 0.13 meV per atom in nine of ten, but about one magnetic run in fifty ended in another state."}, "notes": ["A learned potential took the relaxation's first steps, and DFT finished it. No distortion of lower symmetry was looked for, except any that an order of spins or orbitals brings, so the crystal may be unstable against one.", "The hull is built from a list of measured and predicted phases of these elements, in the same method. Most of those were relaxed by a learned potential and then loosely by DFT, which in a few left the potential's cell as it was.", "The states at the Fermi level are averaged over about 0.1 eV.", "A label such as Sr1 counts that element's sites, in the structure's order.", "The formation energy is relative to fcc Sr (ferromagnetic in r²SCAN, unlike the real metal; the moments lower that metal by about 8 meV per Sr atom), tetragonal In and diamond Si.", "Our list of phases has no other structure of this formula, so none was compared."], "structure": {"cell": {"a": 4.26, "b": 4.827, "c": 11.637}, "sites": [["Sr", "1a", 0, 0, 0], ["Sr", "1b", 0, 0.5, 0.4815], ["Sr", "1c", 0.5, 0, 0.2644], ["Sr", "1d", 0.5, 0.5, 0.7725], ["In", "1a", 0, 0, 0.693], ["Si", "1b", 0, 0.5, 0.1909], ["Si", "1c", 0.5, 0, 0.551], ["Si", "1d", 0.5, 0.5, 0.0694]], "relaxed_in": "r²SCAN", "before_relaxation": {"source": "a guess, made by putting other elements into another crystal's structure, and relaxing or resizing it with learned potentials", "space_group": "Pmm2", "cell": {"a": 4.232, "b": 4.836, "c": 11.629}, "sites": [["Sr", "1a", 0, 0, 0], ["Sr", "1b", 0, 0.5, 0.4861], ["Sr", "1c", 0.5, 0, 0.266], ["Sr", "1d", 0.5, 0.5, 0.7738], ["In", "1a", 0, 0, 0.6976], ["Si", "1b", 0, 0.5, 0.1922], ["Si", "1c", 0.5, 0, 0.5534], ["Si", "1d", 0.5, 0.5, 0.0709]]}}, "values": {"formation_energy_eV_per_atom": -0.531, "energy_above_hull_meV_per_atom": 20, "cohesive_energy_eV_per_atom": 3.48, "band_gap_eV": 0.0, "states_at_fermi_level_per_eV_per_atom": 0.22, "unenhanced_sommerfeld_coefficient_mJ_per_K2_per_mol_of_atoms": 0.52, "density_g_per_cm3": 3.81, "volume_Å3_per_atom": 29.92, "magnetic_order": "none", "dimensions_of_bonding": 3, "is_polar": true, "nearest_neighbours_Å": {"Si–Si": 2.56, "In–Si": 2.7, "Sr–Si": 3.28, "Sr–In": 3.35}, "neighbours": {"Sr1": "6 Si (2 at 3.28 and 4 at 3.32 Å), 1 In at 3.57 Å and 8 Sr (2 at 3.74, 4 at 4.17 and 2 at 4.26 Å)", "Sr2": "5 Si (4 at 3.32 and 1 at 3.38 Å), 2 In at 3.45 Å and 6 Sr (2 at 4.00 and 4 at 4.09 Å)", "Sr3": "7 Si (2 at 3.31, 4 at 3.33 and 1 at 3.34 Å) and 6 Sr (2 at 3.74 and 4 at 4.09 Å)", "Sr4": "4 In at 3.35 Å, 3 Si (1 at 3.45 and 2 at 3.53 Å) and 8 Sr (2 at 4.00, 4 at 4.17 and 2 at 4.26 Å)", "In": "2 Si at 2.70 Å (104° apart) and 7 Sr (4 at 3.35, 2 at 3.45 and 1 at 3.57 Å)", "Si1 and Si3": "2 Si at 2.56 Å (113° apart) and 7 Sr at 3.28 to 3.45 Å", "Si2": "2 In at 2.70 Å (104° apart) and 7 Sr (4 at 3.32, 1 at 3.34 and 2 at 3.53 Å)"}, "lowest_mixture_of_other_formulas": [{"formula": "SrSi", "space_group": "Cmcm", "share_of_atoms": 0.75, "formation_energy_eV_per_atom": -0.547, "structure_is_from": "the Materials Project"}, {"formula": "SrIn", "space_group": "Fdd2", "share_of_atoms": 0.25, "formation_energy_eV_per_atom": -0.564, "structure_is_from": "the Materials Project"}], "energy_above_that_mixture_meV_per_atom": 20}, "notes_on_the_results": {"notes": ["The relaxed crystal is itself among the listed phases, one built by analogy with a form of Sr₄GaSi₃.", "No moments survive from a start with parallel spins."]}, "run_times": {"relaxation_and_ground_state": ["The learned potential PET-MAD, first guess at the structure, which DFT may not use (8 atoms): 11 s on 4 vCPUs (Intel Xeon).", "r²SCAN single point, 4 runs (8 atoms): from 13 s (128 k-points, light settings) to 27 s (378 k-points) on 4 vCPUs (AMD EPYC), summing to 82 s.", "r²SCAN relaxation (8 atoms, 168 k-points, 6 steps): 15 s on 16 vCPUs (AMD EPYC).", "r²SCAN single point with band energies (8 atoms, 192 k-points, bands at 186 k-points): 11 s on 16 vCPUs (AMD EPYC).", "Together these used 13 vCPU-minutes."]}}